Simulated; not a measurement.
{"formula": "Ca3Ni2Ga2", "space_group": "Pbcm", "property": "electric field gradients and quadrupole couplings", "method": {"name": "r²SCAN", "program": "our DFT code", "known_error": "In our tests on 74 crystals, 83 quadrupole couplings of various elements lay typically 10% from the measured ones, and within 25% four times in five, though small ones can be far off."}, "notes": ["The gradients are for atoms at rest. Vzz is the tensor's principal value of largest size. A coupling is the size of eQVzz/h, for the isotope's tabulated quadrupole moment Q (Stone, IAEA, INDC(NDS)-0833, 2021). A site's number counts its element's sites in the structure's order.", "The gradient at Ni is less sure than the known error says. In our repeats of gradients over 0.3 × 10²¹ V/m² that passed our other checks, our DFT code's and VASP's sizes differed by over a quarter at 17 of 48 sites of Ni and 12 of 44 of Ir, against 4% of all others."], "caution": "Some of these results are doubtful; see the notes after them.", "values": {"sites": {"Ca1": {"Vzz_1e21_V_per_m2": 2.23, "asymmetry": 0.84, "isotope": "43Ca", "quadrupole_coupling_size_MHz": 2.2, "highest_NQR_line_MHz": 0.436}, "Ca2": {"Vzz_1e21_V_per_m2": 3.15, "asymmetry": 0.95, "isotope": "43Ca", "quadrupole_coupling_size_MHz": 3.11, "highest_NQR_line_MHz": 0.602}, "Ni": {"Vzz_1e21_V_per_m2": -3.47, "asymmetry": 0.5, "isotope": "61Ni", "quadrupole_coupling_size_MHz": 13.6, "highest_NQR_line_MHz": 7.07}, "Ga1": {"Vzz_1e21_V_per_m2": -5.72, "asymmetry": 0.24, "Vzz_axis": "at 21° to its shortest bond (to Ni)", "isotope": "69Ga", "quadrupole_coupling_size_MHz": 23.7, "highest_NQR_line_MHz": 11.9}, "Ga2": {"Vzz_1e21_V_per_m2": 7.87, "asymmetry": 0.6, "Vzz_axis": "at 86° to its shortest bond (to Ni)", "isotope": "69Ga", "quadrupole_coupling_size_MHz": 32.5, "highest_NQR_line_MHz": 17.2}}}, "structure": {"cell": {"a": 5.71, "b": 7.862, "c": 13.069}, "sites": [["Ca", "4d", 0.1452, 0.2348, 0.25], ["Ca", "8e", 0.3582, 0.6085, 0.5988], ["Ni", "8e", 0.1231, 0.5261, 0.0873], ["Ga", "4c", 0.1129, 0.25, 0], ["Ga", "4d", 0.3233, 0.5826, 0.25]], "relaxed_in": "r²SCAN", "starting_structure": "a calculated one from the Alexandria database"}, "ground_state": {"method": "r²SCAN", "program": "our DFT code", "energy_above_hull_meV_per_atom": 0, "magnetic_order": "none"}, "notes_on_the_results": {"notes": ["By Löwdin's projections, Ga1's p orbital along the axis of Vzz holds 0.93 electrons, and the two across it 0.92 each on average; Ga2's p orbital along the axis of Vzz holds 0.85 electrons, and the two across it 1.00 each on average. These counts move charge from anions to cations, so they compare only between sites with like neighbours, and to about 0.03 electron. In our tests an imbalance of under 0.2 electron followed the gradient poorly.", "At Ca1, Ca2 and Ni, a coarser mesh of k-points may change the gradient by up to a quarter, or by 0.04 × 10²¹ V/m² where it is small.", "Where the asymmetry is near 1, Vzz's sign and axis say little."]}, "run_times": {"this_property": ["Our DFT code, r²SCAN single point with electric field gradients, 2 runs (28 atoms): 33 s (168 k-points) and 45 s (108 k-points) on 16 vCPUs (Intel Xeon).", "Our DFT code, r²SCAN single point (28 atoms, 150 k-points): 47 s on 16 vCPUs (AMD EPYC).", "Together these used 33 vCPU-minutes."]}}